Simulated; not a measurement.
{"formula": "C13H9Cl2N5OS2", "space_group": "P-1", "property": "spin–orbit splittings at the band edges", "method": {"name": "r²SCAN with spin–orbit coupling", "program": "dft", "known_error": "In our tests on 11 semiconductors with no atom heavier than tellurium, r²SCAN's split-off energies were typically 5% under the measured ones (in Carrier and Wei, arXiv:cond-mat/0403409), while its gaps are usually too narrow, and its spin splittings have had only one test against measurement (Sakano et al., arXiv:1205.3005)."}, "notes": ["The bands, and so the gap, were made self-consistent with spin–orbit coupling, with no atom moved.", "The crystal has an inversion, which with time reversal keeps every level twofold, so no band's spins are split.", "Coordinates of k are in the reciprocal axes of the conventional cell.", "The remaining notes are on the crystal's structure and ground state.", "In a crystal of molecules, the gap in r²SCAN+rVV10 was typically 35 to 45% narrower than by G₀W₀ in our tests."], "values": {"r²SCAN_gap_without_the_coupling_eV": 2.99, "r²SCAN_gap_with_the_coupling_eV": 2.99, "valence_top_at": "zone-boundary point k = (0, 0.5, 0)", "conduction_bottom_at": "zone-boundary point k = (0.5, 0, 0)", "valence_spin_splitting_meV": 0, "valence_spin_splitting_coefficient_α_eV_Å": 0, "conduction_spin_splitting_meV": 0, "conduction_spin_splitting_coefficient_α_eV_Å": 0}, "structure": {"cell": {"a": 7.01, "b": 11.388, "c": 11.369, "alpha": 115.74, "beta": 96.7, "gamma": 105.89}, "sites": [["C", "2i", -0.0155, 0.1364, 0.2183], ["C", "2i", 0.0886, 0.3832, 0.7227], ["C", "2i", 0.119, 0.3806, 0.8443], ["C", "2i", 0.1243, 0.0613, 0.2287], ["C", "2i", 0.144, 0.3291, 0.1669], ["C", "2i", 0.1863, 0.5018, 0.7143], ["C", "2i", 0.2527, 0.5004, 0.9596], ["C", "2i", 0.3015, 0.4866, 0.3671], ["C", "2i", 0.3205, 0.6202, 0.8312], ["C", "2i", 0.3584, 0.6219, 0.956], ["C", "2i", 0.3703, 0.9718, 0.2835], ["C", "2i", 0.4809, 0.7519, 0.2155], ["C", "2i", 0.4881, 0.2573, 0.9186], ["H", "2i", 0.0409, 0.2867, 0.8483], ["H", "2i", 0.1144, 0.8603, 0.7139], ["H", "2i", 0.1107, 0.9194, 0.8861], ["H", "2i", 0.0832, 0.2647, 0.0582], ["H", "2i", 0.1592, 0.5012, 0.6184], ["H", "2i", 0.2787, 0.4983, 0.0546], ["H", "2i", 0.323, 0.6963, 0.2083], ["H", "2i", 0.3994, 0.5857, 0.4536], ["H", "2i", 0.4207, 0.2935, 0.7505], ["O", "2i", 0.3385, 0.1743, 0.9202], ["N", "2i", 0.1005, 0.2788, 0.2515], ["N", "2i", 0.1268, 0.9517, 0.125], ["N", "2i", 0.2023, 0.3786, 0.3813], ["N", "2i", 0.266, 0.8997, 0.1551], ["N", "2i", 0.2701, 0.4617, 0.237], ["S", "2i", 0.2992, 0.1109, 0.3783], ["S", "2i", 0.4405, 0.0705, 0.6496], ["Cl", "2i", 0.0768, 0.7664, 0.4225], ["Cl", "2i", 0.4309, 0.7667, 0.816]], "relaxed_in": "r²SCAN+rVV10", "starting_structure": "a measured one from the Crystallography Open Database"}, "ground_state": {"method": "r²SCAN+rVV10", "program": "dft", "energy_above_hull_meV_per_atom": 358, "magnetic_order": "none"}, "notes_on_the_results": {"notes": ["Without the coupling, neither edge is a threefold level that lies clear of the other bands, so no split-off energy is given.", "The remaining notes are on the crystal's structure and ground state.", "Its volume ends 6% smaller than in the measured structure from which it began. The calculation leaves out thermal and zero-point expansion."]}, "run_times": {"this_property": ["r²SCAN single point, 2 runs (64 atoms): 18 s (12 k-points) and 55 s (60 k-points) on 16 vCPUs (Intel Xeon).", "r²SCAN single point with band energies, 2 runs (64 atoms, 12 k-points): 40 s (bands at 53 k-points) and 1.8 min (bands at 96 k-points) on 16 vCPUs (Intel Xeon).", "r²SCAN+SOC single point with band energies (64 atoms, 12 k-points, with a search for the band edges over many further k-points): 50 s on 16 vCPUs (Intel Xeon).", "Together these used 71 vCPU-minutes."]}}